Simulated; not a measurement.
{"formula": "K2LiAlH6", "space_group": "R-3m", "property": "point defect", "of": {"defect": "Li vacancy"}, "method": {"name": "r²SCAN supercell at one k-point, searched from several starting structures in PBEsol, corrected for its size, and set against HSE06's band edges", "program": "VASP 6.6.1, with our DFT code for the band edges and the permittivity, and pydefect 0.10.1 for the correction"}, "notes": ["Charges from +1 to −1 were calculated, in a supercell of 60 atoms whose images lie 9.6 Å apart. There, at one mean-value k-point, away from Γ, VASP relaxed eight defect structures with PBEsol, and then, with r²SCAN, the best at each charge that the defect held. A relaxation stops, often at its first step in the second functional, once it is predicted to gain under 4 meV more in the first or 8 meV in the second, and that gain is counted. One that runs out of steps may have up to 50 meV left. The size correction (after Kumagai and Oba) uses a static permittivity of 7.5 to 8.3 by axis.", "The remaining notes are on the crystal's structure and ground state.", "The gap in r²SCAN is typically 20 to 30% too narrow, by our tests."], "caution": "Some of these results are doubtful; see the notes after them.", "structure": {"cell": {"a": 5.564, "c": 27.142}, "sites": [["K", "6c", 0, 0, 0.127], ["K", "6c", 0, 0, 0.2863], ["Li", "6c", 0, 0, 0.4075], ["Al", "3a", 0, 0, 0], ["Al", "3b", 0, 0, 0.5], ["H", "18h", 0.1445, 0.8555, 0.4608], ["H", "18h", 0.1512, 0.8488, 0.0372]], "relaxed_in": "r²SCAN", "starting_structure": "a calculated one from the Materials Project"}, "values": {"host_band_gap_eV": 3.69, "stable_charges": [1, -1], "further_charges_may_be_stable": true, "transition_levels": [{"charges": "+1/-1", "above_valence_band_eV": 1.59, "below_conduction_band_eV": 2.09}], "formation_energy_with_fermi_level_at_valence_band_top_eV": {"+1": 0.01, "-1": 3.2}, "formation_energy_with_fermi_level_in_mid_gap_eV": 1.35, "growth_for_these_energies": {"chemical_potentials_from_elements_at_0_K_eV": {"Li": -0.41}, "in_equilibrium_with": ["solid LiH from the Materials Project", "solid K₂Al₃ (structure by analogy)", "solid KH from the Materials Project"]}}, "ground_state": {"method": "r²SCAN", "program": "our DFT code", "energy_above_hull_meV_per_atom": 0, "magnetic_order": "none"}, "notes_on_the_results": {"notes": ["Aligned by the mean electrostatic potential, HSE06's valence-band top lies 0.38 eV below r²SCAN's, and its conduction-band bottom 0.06 eV above r²SCAN's, whose gap is 3.25 eV with the supercell's settings. Unless it is said below, a deep level stays put while those edges move, so its depth changes by that edge's shift.", "The level (+1/−1) takes more than one electron at once (negative U), and there the charge 0 lies 0.73 eV higher with its hole self-trapped (and its self-interaction taken out).", "At a charge of −1, its 6 nearest H (at first 2.01 Å away) move about 0.15 Å outwards. At a charge of +1, one H atom nearby moves 2.5 Å, into the empty site, and then has 1 H at 0.75 Å, while one other H atom moves 2.1 Å towards the site.", "By these energies the crystal can't form from H₂ at 1000 K and 1 bar (−0.71 eV for H), so the growth that needs the least of that gas is taken, whether or not it is the best.", "These further numbers aren't settled. The distortion that traps the hole costs 0.94 eV, so that its light would peak at 1.88 eV.", "With the Fermi level at the valence-band top, Al on Li's site and a distant vacancy of Al together cost 1.9 eV less, so there this vacancy may turn into such a pair.", "With the Fermi level at the valence-band top, the formation energy is 2.33 eV at a charge of 0. By these runs that charge is never stable.", "With the Fermi level less than 0.49 eV below the conduction-band bottom its energy is below zero, so it would form until it had pushed the Fermi level back.", "Only the nearest neighbours are listed, so longer bonds may be left out. HSE06 often makes so wide a gap too narrow, by a few tenths of an eV or, in the widest, by over 2 eV, so levels may lie further from one edge or both than is given, and one just inside the true gap may be missed. The edges' error also passes into the formation energies of charged states, and of those with a shallow or localised carrier."], "on_the_method": {"known_error": "This sort of defect wasn't checked systematically, but donors' levels deeper than 0.1 eV were 0.4 eV from measured ones on average, and anion vacancies' 0.6 eV; formation energies were 0.5 eV off for Schottky and Frenkel pairs, nearly all in halides, and a like calculation of neutral oxygen vacancies was 0.8 eV off."}}, "run_times": {"this_property": ["Our DFT code, r²SCAN single point (20 atoms, 32 k-points): 5 s on 4 vCPUs (AMD EPYC).", "Our DFT code, HSE06 single point with band energies (20 atoms, 25 k-points, bands at 1 k-point): 47 s on 16 vCPUs (AMD EPYC).", "Our DFT code, r²SCAN single point with band energies (20 atoms, 108 k-points, bands at 4 k-points): 7 s on 4 vCPUs (AMD EPYC).", "Our DFT code, r²SCAN DFPT Γ-point phonons, permittivity and Born charges with their ground state (20 atoms, 32 k-points, further k-points of its own for the field's response): 18 s on 16 vCPUs (AMD EPYC).", "pydefect, finite-size charge corrections, 11 runs: 2 to 3 s each on 4 vCPUs (AMD EPYC), summing to 25 s.", "Its runs, timed or not, include those on the perfect crystal, and any on an element, but not those behind its hull of competing phases."]}}